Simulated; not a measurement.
{"formula": "C14H14Cl2CuN2O", "space_group": "P2_1", "property": "electric field gradients and quadrupole couplings", "method": {"name": "r²SCAN+rVV10", "program": "dft", "known_error": "In our tests on 74 crystals, none a known magnet or with a U, 83 quadrupole couplings lay typically 10% from the measured ones, but small ones can be far off, and in four salts with nearly degenerate d orbitals Fe's Mössbauer splittings were mostly 1.6 to 3 times too large."}, "notes": ["The gradients are for atoms at rest. Vzz is the tensor's principal value of largest size. A coupling is the size of eQVzz/h, for the isotope's tabulated quadrupole moment Q (Stone, IAEA, INDC(NDS)-0833, 2021). A site's number counts its element's sites in the structure's order.", "The gradients are those of the magnetic state, whose order, uneven filling of the orbitals or slight distortion can give a site a gradient or an asymmetry that the structure's symmetry forbids. Where it makes a site's atoms differ, the largest is given. An NQR line leaves out the hyperfine field of that order, which would split it.", "Our tests had no ²H, and no ¹⁴N in a molecule. Where water or a CH₃, NH₃ or NH₄ group turns, a measured coupling is an average, and can be far smaller.", "The remaining notes are on the crystal's structure and ground state.", "r²SCAN binds monovalent Cu in oxides too weakly against divalent Cu and the metal, by about 0.1 eV for each Cu atom in our test against measurement. So it makes Cu₂O unstable against CuO and Cu, though the real one is stable. r²SCAN binds monovalent Cu in halides too weakly against divalent Cu and the metal, by 0.3 to 0.5 eV for each Cu atom in our tests against measurement. So it makes the real CuCl, CuBr and CuI unstable, and halides with less Cu too stable.", "Without a U, the gap in r²SCAN+rVV10 of a compound with moments on an open d shell can be several times too narrow.", "r²SCAN+rVV10 can choose the wrong magnetic order, or give one to a crystal that really has none."], "caution": "Some of these results are doubtful; see the notes after them.", "structure": {"cell": {"a": 9.326, "b": 7.923, "c": 9.724, "beta": 104.88}, "sites": [["N", "2a", 0.1479, -0.0011, 0.3863], ["N", "2a", 0.1863, 0.0732, 0.1261], ["H", "2a", 0.0204, 0.3924, 0.3593], ["H", "2a", 0.1154, 0.1656, 0.7802], ["H", "2a", 0.1455, 0.6519, 0.1982], ["H", "2a", 0.2447, 0.4441, 0.5544], ["H", "2a", 0.2416, 0.884, 0.7272], ["H", "2a", 0.3176, 0.5997, 0.0455], ["H", "2a", 0.3338, 0.0425, 0.6533], ["H", "2a", 0.3539, 0.5234, 0.8077], ["H", "2a", 0.34, 0.8316, 0.5998], ["H", "2a", 0.3742, 0.1754, 0.8898], ["H", "2a", 0.4195, -0.0034, 0.0031], ["H", "2a", 0.4314, 0.2011, 0.0771], ["H", "2a", 0.448, 0.499, 0.4688], ["H", "2a", 0.4917, 0.6864, 0.4571], ["Cu", "2a", 0.3408, 0.0712, 0.3074], ["C", "2a", 0.0102, 0.4314, 0.4632], ["C", "2a", 0.0257, 0.0233, 0.278], ["C", "2a", 0.046, 0.0634, 0.1405], ["C", "2a", 0.052, 0.6289, 0.1075], ["C", "2a", 0.0788, 0.5908, 0.975], ["C", "2a", 0.0916, 0.1359, 0.8808], ["C", "2a", 0.12, 0.5081, 0.7062], ["C", "2a", 0.1351, 0.4599, 0.5714], ["C", "2a", 0.1318, 0.9536, 0.5134], ["C", "2a", 0.2113, 0.1088, 0.0004], ["C", "2a", 0.2244, 0.578, 0.9544], ["C", "2a", 0.244, 0.5374, 0.8245], ["C", "2a", 0.2688, 0.9263, 0.6303], ["C", "2a", 0.3677, 0.1215, 0.9909], ["O", "2a", 0.4891, 0.5978, 0.5274], ["Cl", "2a", 0.3228, 0.3618, 0.3011], ["Cl", "2a", 0.4447, 0.818, 0.2644]], "relaxed_in": "r²SCAN+rVV10", "starting_structure": "a measured one from the Crystallography Open Database"}, "values": {"sites": {"N1": {"Vzz_1e21_V_per_m2": -7.28, "asymmetry": 0.03, "isotope": "14N", "quadrupole_coupling_size_MHz": 3.6, "highest_NQR_line_MHz": 2.72}, "N2": {"Vzz_1e21_V_per_m2": -4.85, "asymmetry": 0.26, "isotope": "14N", "quadrupole_coupling_size_MHz": 2.4, "highest_NQR_line_MHz": 1.95}, "H1": {"Vzz_1e21_V_per_m2": 2.84, "asymmetry": 0.05, "isotope": "2H", "quadrupole_coupling_size_MHz": 0.196, "highest_NQR_line_MHz": 0.15}, "H2": {"Vzz_1e21_V_per_m2": 2.88, "asymmetry": 0.07, "isotope": "2H", "quadrupole_coupling_size_MHz": 0.199, "highest_NQR_line_MHz": 0.153}, "H3": {"Vzz_1e21_V_per_m2": 2.77, "asymmetry": 0.05, "isotope": "2H", "quadrupole_coupling_size_MHz": 0.191, "highest_NQR_line_MHz": 0.146}, "H4": {"Vzz_1e21_V_per_m2": 2.81, "asymmetry": 0.03, "isotope": "2H", "quadrupole_coupling_size_MHz": 0.194, "highest_NQR_line_MHz": 0.147}, "H5": {"Vzz_1e21_V_per_m2": 2.81, "asymmetry": 0.04, "isotope": "2H", "quadrupole_coupling_size_MHz": 0.194, "highest_NQR_line_MHz": 0.148}, "H6": {"Vzz_1e21_V_per_m2": 2.79, "asymmetry": 0.07, "isotope": "2H", "quadrupole_coupling_size_MHz": 0.193, "highest_NQR_line_MHz": 0.148}, "H7": {"Vzz_1e21_V_per_m2": 2.75, "asymmetry": 0.02, "isotope": "2H", "quadrupole_coupling_size_MHz": 0.19, "highest_NQR_line_MHz": 0.143}, "H8": {"Vzz_1e21_V_per_m2": 2.79, "asymmetry": 0.07, "isotope": "2H", "quadrupole_coupling_size_MHz": 0.193, "highest_NQR_line_MHz": 0.148}, "H9": {"Vzz_1e21_V_per_m2": 2.73, "asymmetry": 0.03, "isotope": "2H", "quadrupole_coupling_size_MHz": 0.188, "highest_NQR_line_MHz": 0.143}, "H10": {"Vzz_1e21_V_per_m2": 2.77, "asymmetry": 0.04, "isotope": "2H", "quadrupole_coupling_size_MHz": 0.192, "highest_NQR_line_MHz": 0.146}, "H11": {"Vzz_1e21_V_per_m2": 2.75, "asymmetry": 0.03, "isotope": "2H", "quadrupole_coupling_size_MHz": 0.19, "highest_NQR_line_MHz": 0.144}, "H12": {"Vzz_1e21_V_per_m2": 2.73, "asymmetry": 0.03, "isotope": "2H", "quadrupole_coupling_size_MHz": 0.189, "highest_NQR_line_MHz": 0.143}, "H13": {"Vzz_1e21_V_per_m2": 3.3, "asymmetry": 0.12, "isotope": "2H", "quadrupole_coupling_size_MHz": 0.228, "highest_NQR_line_MHz": 0.178}, "H14": {"Vzz_1e21_V_per_m2": 3.37, "asymmetry": 0.12, "isotope": "2H", "quadrupole_coupling_size_MHz": 0.233, "highest_NQR_line_MHz": 0.182}, "Cu": {"Vzz_1e21_V_per_m2": -15.0, "asymmetry": 0.83, "Vzz_axis": "at 80° to its shortest bond (to O)", "isotope": "63Cu", "quadrupole_coupling_size_MHz": 80.0, "highest_NQR_line_MHz": 44.4}, "C1": {"Vzz_1e21_V_per_m2": 2.91, "asymmetry": 0.23}, "C2": {"Vzz_1e21_V_per_m2": 2.15, "asymmetry": 0.93}, "C3": {"Vzz_1e21_V_per_m2": -2.32, "asymmetry": 0.76}, "C4": {"Vzz_1e21_V_per_m2": 4.09, "asymmetry": 0.14}, "C5": {"Vzz_1e21_V_per_m2": 2.76, "asymmetry": 0.17}, "C6": {"Vzz_1e21_V_per_m2": 2.62, "asymmetry": 0.29}, "C7": {"Vzz_1e21_V_per_m2": 2.82, "asymmetry": 0.13}, "C8": {"Vzz_1e21_V_per_m2": 4.04, "asymmetry": 0.14}, "C9": {"Vzz_1e21_V_per_m2": 3.33, "asymmetry": 0.57}, "C10": {"Vzz_1e21_V_per_m2": 3.17, "asymmetry": 0.73}, "C11": {"Vzz_1e21_V_per_m2": 3.1, "asymmetry": 0.4}, "C12": {"Vzz_1e21_V_per_m2": 2.99, "asymmetry": 0.38}, "C13": {"Vzz_1e21_V_per_m2": 0.89, "asymmetry": 0.31}, "C14": {"Vzz_1e21_V_per_m2": 1.04, "asymmetry": 0.54}, "O": {"Vzz_1e21_V_per_m2": -13.4, "asymmetry": 0.53, "isotope": "17O", "quadrupole_coupling_size_MHz": 8.29, "highest_NQR_line_MHz": 2.37}, "Cl1": {"Vzz_1e21_V_per_m2": 10.9, "asymmetry": 0.18, "isotope": "35Cl", "quadrupole_coupling_size_MHz": 21.5, "highest_NQR_line_MHz": 10.8}, "Cl2": {"Vzz_1e21_V_per_m2": 9.96, "asymmetry": 0.39, "isotope": "35Cl", "quadrupole_coupling_size_MHz": 19.7, "highest_NQR_line_MHz": 10.1}}}, "ground_state": {"method": "r²SCAN+rVV10", "program": "dft", "energy_above_hull_meV_per_atom": 173, "magnetic_order": "antiferromagnetic"}, "notes_on_the_results": {"notes": ["By Löwdin's projections, Cu's d orbitals hold 9.34 electrons, and dxy + dx²−y² − (dxz + dyz)/2 − dz² is −0.51, with z along the axis of Vzz. These counts move charge from anions to cations, so they compare only between sites with like neighbours, and to about 0.03 electron. A positive imbalance makes Vzz more positive, but uneven p orbitals, which aren't counted, often outweigh it.", "Where the asymmetry is near 1, Vzz's sign and axis say little."]}, "run_times": {"this_property": ["r²SCAN+rVV10 single point with electric field gradients (68 atoms, 60 k-points, spin-polarised): 6.3 min on 16 vCPUs (Intel Xeon).", "r²SCAN+rVV10 single point (68 atoms, 60 k-points, spin-polarised): 6.6 min on 16 vCPUs (Intel Xeon).", "Together these used 3.4 vCPU-hours."]}}